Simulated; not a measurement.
{"formula": "Cu2FeSiS4", "space_group": "Pmn2_1", "property": "lattice thermal conductivity", "of": {"temperature_K": 600}, "method": {"name": "the phonons' Boltzmann equation with three-phonon, four-phonon and isotope scattering but none by spins, and wave-like tunnelling between branches, on forces from r²SCAN", "program": "The DFT code, phono3py 4.13 and FourPhonon 1.3, with our own scripts for the force constants", "known_error": "In our test of r²SCAN near 300 K on 7 crystals with such strongly damped phonons, it was typically a factor of 1.4 from the measured value, and mostly too low. None of those was a metal or a magnet, or held hydrogen."}, "notes": ["The crystal is taken as perfectly ordered, and any mixing of its elements on one kind of site, as in a solid solution, would usually lower the conductivity, and greatly if their masses differ widely.", "The conductivity is a mean over directions, for the perfect lattice as it is at 0 K, whether or not that survives to this temperature.", "The force constants were fitted to the forces in 46 randomly displaced supercells, with Born charges found by perturbation theory with PBEsol+U, on the crystal as relaxed in that, with a U of 3.5 eV on Fe.", "The strongest bonds set the cubic forces' share, which says little of a loosely held atom.", "The carriers' medians are weighted by the heat that each mode carries, and that of the free path needn't be the product of the other two. These medians follow whichever modes still carry the heat, so more scattering can raise them.", "Branches are counted from the lowest at each wavevector.", "The phonons' mesh has 441 wavevectors, and a listed mode's share of the heat is that of all its equivalent wavevectors together. The modes nearest Γ also stand for the longer waves that the mesh misses, so their shares, and those of the lowest frequencies, depend on the mesh. The four-phonon rates are sampled at random, so the lifetime and share of a mode that is scattered mostly that way can be far off.", "Tunnelling between branches is in the conductivity, and is left out of the shares of the heat and of the medians.", "The grains' walls are taken to scatter every phonon. The values by axis within one grain have the bulk crystal's tunnelling.", "An element's sites are numbered in the order in which the structure lists them.", "The heat capacity and the diffusivity too are the vibrations' alone.", "Wavevectors q are in the reciprocal axes of the conventional cell.", "The remaining notes are on the crystal's structure and ground state.", "r²SCAN can choose the wrong magnetic order, or give one to a crystal that really has none."], "caution": "Some of these results are doubtful; see the notes after them.", "structure": {"cell": {"a": 7.388, "b": 6.343, "c": 6.108}, "sites": [["Cu", "4b", 0.2483, 0.1738, 0], ["Fe", "2a", 0, 0.3441, 0.488], ["Si", "2a", 0, 0.6705, 0.9897], ["S", "2a", 0, 0.3521, 0.8716], ["S", "2a", 0, 0.6788, 0.3421], ["S", "4b", 0.2371, 0.8321, 0.8726]], "relaxed_in": "r²SCAN", "starting_structure": "a calculated one from the Materials Project"}, "values": {"conductivity_W_per_m_K": 2.8, "conductivity_by_axis_W_per_m_K": {"a": 2.7, "b": 2.6, "c": 3.0}, "isotopically_pure_conductivity_W_per_m_K": 2.8, "conductivity_in_100_nm_grains_W_per_m_K": 1.7, "conductivity_by_axis_within_one_100_nm_grain_W_per_m_K": {"a": 1.6, "b": 1.6, "c": 1.8}, "frequency_below_which_heat_is_carried_in_100_nm_grains_cm-1": {"50%": 48, "90%": 84}, "percent_of_heat_by_the_lowest_three_branches_in_100_nm_grains": 85, "lattice_thermal_diffusivity_mm2_per_s": 1.2, "isochoric_heat_capacity_MJ_per_m3_K": 2.24, "heat_carriers": {"median_free_path_nm": 67, "median_speed_km_per_s": 2.7, "median_lifetime_ps": 20, "percent_of_heat_capacity_that_carries_half_the_heat": 0.29}, "frequency_below_which_heat_is_carried_cm-1": {"50%": 40, "90%": 67}, "percent_of_heat_by_frequency_cm-1": {"0 to 20": 10, "20 to 30": 17, "30 to 40": 23, "40 to 50": 20, "50 to 60": 15, "60 to 70": 7, "70 to 80": 2, "80 to 90": 1, "90 to 100": 1, "over 100": 4}, "percent_of_heat_by_branch": {"1": 32, "2": 35, "3": 24, "4": 1, "5": 1, "6": 1, "7 to 48": 6}, "modes_that_carry_the_most_heat": [{"branch": 3, "at": "q = (0, 0, 1/9)", "equivalent_wavevectors": 2, "frequency_cm-1": 39, "speed_km_per_s": 6.2, "lifetime_ps": 27, "percent_of_heat": 4.3}, {"branch": 3, "at": "q = (1/7, 0, 0)", "equivalent_wavevectors": 2, "frequency_cm-1": 37, "speed_km_per_s": 5.4, "lifetime_ps": 33, "percent_of_heat": 4.3}, {"branch": 3, "at": "q = (1/7, 0, 1/9)", "equivalent_wavevectors": 4, "frequency_cm-1": 49, "speed_km_per_s": 5.2, "lifetime_ps": 16, "percent_of_heat": 3.4}, {"branch": 2, "at": "q = (1/7, 0, 1/9)", "equivalent_wavevectors": 4, "frequency_cm-1": 30, "speed_km_per_s": 3.2, "lifetime_ps": 42, "percent_of_heat": 3.3}, {"branch": 3, "at": "q = (0, 1/7, 0)", "equivalent_wavevectors": 2, "frequency_cm-1": 42, "speed_km_per_s": 5.3, "lifetime_ps": 20, "percent_of_heat": 3.3}, {"branch": 3, "at": "q = (0, 1/7, 1/9)", "equivalent_wavevectors": 4, "frequency_cm-1": 53, "speed_km_per_s": 5.2, "lifetime_ps": 13, "percent_of_heat": 3.0}, {"branch": 2, "at": "q = (1/7, 1/7, 1/9)", "equivalent_wavevectors": 8, "frequency_cm-1": 36, "speed_km_per_s": 3.0, "lifetime_ps": 22, "percent_of_heat": 3.0}, {"branch": 2, "at": "q = (0, 0, 1/9)", "equivalent_wavevectors": 2, "frequency_cm-1": 16, "speed_km_per_s": 2.7, "lifetime_ps": 100, "percent_of_heat": 3.0}], "heat_capacity_weighted_anharmonic_linewidth_percent_of_frequency": 5.1, "cubic_forces_at_classical_thermal_displacements_percent_of_harmonic": 29, "four_phonon_percent_of_heat_carrying_phonons_scattering": 20, "tunnelling_percent_of_conductivity": 8}, "ground_state": {"method": "r²SCAN", "program": "dft", "energy_above_hull_meV_per_atom": 0, "magnetic_order": "antiferromagnetic"}, "notes_on_the_results": {"notes": ["The forces are those of the antiferromagnetic state that was calculated, at 0 K. Its spins then have less symmetry than the crystal, so the fit averages the force constants over their domains, and misses the harmonic forces by 0.6%. Heat that the spins carry is left out, and so is their scattering of phonons. That scattering would lower the lattice's part, above all where the spins are disordered. In our test at 300 K, MnF₂, MnO and MnTe, and NiO and Fe₂O₃ with a U, came out at 0.7 to 1.4 times their measured conductivities, but Cr₂O₃ at 3.4 times.", "The conductivity would be 25% higher without four-phonon scattering, and unchanged in the relaxation-time approximation.", "Our own correction for the longest sound waves, which phono3py's mesh samples poorly, gives 19% of the conductivity.", "Tunnelling isn't calculated again for the mean values without four-phonon scattering, with one isotope of each element and in grains, but is held at 0.22 W/(m K).", "By the fitted force constants, the lowest optical mode at Γ is 66 cm⁻¹, moving the atoms mostly along a, with 77% of its kinetic energy on Cu and 22% on S (11% on S1); and the lowest mode of the waves that double the cell, at q = (0, 1/2, 0), is 55 cm⁻¹, moving the atoms mostly along a, with 48% of its kinetic energy on Cu, 31% on S (13% on S3) and 14% on Fe.", "At 600 K its phonons are strongly damped. Heat then also shifts their frequencies, which is left out, and can change the value by a third or more.", "A separate calculation of its harmonic spectrum, by frozen waves, found no imaginary mode at its own wavevectors.", "The remaining notes are on the crystal's structure and ground state.", "Without a U, the gap in r²SCAN of a compound with moments on an open d shell can be several times too narrow."]}, "run_times": {"this_property": ["Drawing of randomly displaced supercells: 3 s on 4 vCPUs (AMD EPYC).", "r²SCAN single point, 50 runs (spin-polarised): from 47 s (96 atoms, 4 k-points) to 9.0 min (160 atoms, 12 k-points) on 16 vCPUs (AMD EPYC), summing to 1.8 h.", "PBEsol+U single point, 2 runs (32 atoms, 16 k-points, spin-polarised): 37 to 47 s each on 4 vCPUs (AMD EPYC).", "PBEsol+U single point (32 atoms, 75 k-points, spin-polarised): 48 s on 16 vCPUs (AMD EPYC).", "PBEsol+U search for the lowest filling of the orbitals (32 atoms, 9 k-points, spin-polarised, light settings): 2.0 min on 4 vCPUs (AMD EPYC).", "PBEsol+U relaxation (32 atoms, 16 k-points, spin-polarised, 6 steps): 24 s on 16 vCPUs (AMD EPYC).", "PBEsol+U single point with band energies, 3 runs (32 atoms, 75 k-points, spin-polarised): from 44 s (bands at 10 k-points) to 2.0 min (bands at 68 k-points) on 16 vCPUs (AMD EPYC), summing to 4.0 min.", "PBEsol+U DFPT permittivity and Born charges with their ground state (32 atoms, 48 k-points, 6×6×6 k-mesh for the field's response in a reduced basis, spin-polarised): 32 min on 32 vCPUs (Intel Xeon).", "phono3py and FourPhonon, phonon Boltzmann transport with three-phonon scattering and randomly sampled four-phonon processes, after a fit of force constants to given forces (16 atoms, 441 three-phonon q-points): 2.8 min on 16 vCPUs (Intel Xeon).", "Together these used 48 vCPU-hours."]}}